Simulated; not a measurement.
{"formula": "ScMg2Rh", "space_group": "I4/mmm", "property": "surface energy and work function", "of": {"face": "(1 0 1)", "termination": "half a plane of Mg, with Sc at 0.66 Å beneath it as cut"}, "method": {"name": "r²SCAN on a slab", "program": "dft", "known_error": "In our r²SCAN tests, work functions were 0.2 eV too low on average and up to 0.7 (37 faces of 16 crystals), and five elements' mean surface energies within 21% of measurement; compounds' are untested."}, "notes": ["The surface stress is rough: in our test on one face of a metal, it went from 0.8 to 1.9 N/m with the mesh and the thickness.", "The cut leaves half of one plane on each side, and a face that ends in a whole plane can have very different values.", "The cut breaks 22.3 Sc–Mg (3.18 to 3.24 Å), 11.2 Mg–Mg (3.16 to 3.18 Å), 5.6 Mg–Rh (2.76 Å), 5.6 Rh–Rh (3.18 Å) and 5.6 Sc–Rh (2.69 Å) bonds per nm², for the two new faces together.", "The slab is bare and stoichiometric. A learned potential (PET-OMat) chose its cut and starting positions, from which r²SCAN relaxed it. A reconstruction may have been missed, and no other thickness was tried."], "structure": {"cell": {"a": 4.494, "c": 15.293}, "sites": [["Sc", "4e", 0, 0, 0.153], ["Mg", "4c", 0, 0.5, 0], ["Mg", "4e", 0, 0, 0.3551], ["Rh", "4d", 0, 0.5, 0.25]], "relaxed_in": "r²SCAN", "starting_structure": "a calculated one from the Alexandria database", "slab": {"atoms": 48, "thickness_A": 12.9, "surface_cell": {"a": 4.49, "b": 15.94, "gamma": 90.0}}}, "values": {"surface_energy_J_per_m2": 1.33, "work_function_eV": 3.45, "tensile_surface_stress_averaged_over_directions_N_per_m": 0.8, "outer_atoms_move_out_from_slab_middle_A": {"Mg": -0.02}}, "ground_state": {"method": "r²SCAN", "program": "dft", "energy_above_hull_meV_per_atom": 50, "magnetic_order": "none"}, "notes_on_the_results": {"notes": ["Another cut of this face gives 1.34 J/m², as the mean of its two sides."]}, "run_times": {"this_property": ["The learned potential PET-OMat, first guess at the structure, which DFT may not use (8 atoms): 6 s on 4 vCPUs (AMD EPYC).", "The learned potential PET-OMat, screening and relaxations of candidate slabs, 3 runs (at most 112 atoms): from 30 s (1 face) to 4.2 min (14 faces) on 16 vCPUs, summing to 5.5 min.", "r²SCAN relaxation in a fixed cell, 5 runs (cell with vacuum): from 31 s (16 atoms, 81 k-points, 4 steps) to 2.9 min (32 atoms, 36 k-points, 6 steps) on 16 vCPUs, summing to 7.9 min.", "r²SCAN single point, 6 runs: from 20 s (16 atoms, 832 k-points) to 1.9 min (32 atoms, 78 k-points, cell with vacuum) on 16 vCPUs, summing to 6.9 min.", "r²SCAN single point, 3 runs (8 atoms): from 75 s (1,521 k-points) to 2.0 min (1,456 k-points) on 4 vCPUs (Intel Xeon), summing to 4.6 min.", "Together these used 5.7 vCPU-hours.", "These runs were for 5 cuts of its faces together."]}}